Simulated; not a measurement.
{"formula": "K4CuNi3F12", "space_group": "I4/mmm", "property": "magnetic ground state among collinear orders", "method": {"name": "r²SCAN+U (U = 3 eV on Cu and 2.4 eV on Ni)", "program": "dft", "known_error": "On oxides and halides with a U in our tests, it told rightly whether a magnet has a net moment or is an antiferromagnet in 158 of 184, missed measured ordered moments by 0.3 μB on average, and gave an order to 10 of 11 that really have none. Its competing phases and elements may have used any of our builds. Put on one zero, their energies agreed within 0.13 meV per atom in nine of ten, but about one magnetic run in fifty ended in another state."}, "notes": ["The moments are spins alone, and a site's is that within a sphere whose radius is about 0.4 of its atom's shortest bond.", "A label such as Ni2 counts that element's sites, in the structure's order.", "In our tests on five chlorides and bromides, the gap in r²SCAN with a U was up to 1.5 eV too narrow. We have tested no fluoride, whose gap may be several eV too narrow.", "Where Cu is beyond divalent, the gap and the moments can be false: r²SCAN with a U gave both to LaCuO₃, whose films are paramagnetic metals (Wang et al., arXiv:2504.07369, 2025).", "With a U, an order of the d orbitals can distort a crystal far more than it really does."], "caution": "Some of these results are doubtful; see the notes after them.", "structure": {"cell": {"a": 7.957, "c": 8.173}, "sites": [["K", "8f", 0.25, 0.25, 0.25], ["Cu", "2a", 0, 0, 0], ["Ni", "2b", 0, 0, 0.5], ["Ni", "4c", 0, 0.5, 0], ["F", "4d", 0, 0.5, 0.25], ["F", "4e", 0, 0, 0.2604], ["F", "8i", 0.2459, 0, 0], ["F", "8j", 0.2472, 0.5, 0]], "relaxed_in": "r²SCAN+U (U = 3 eV on Cu and 2.4 eV on Ni)", "starting_structure": "a calculated one from the Alexandria database"}, "values": {"magnetic_order": "antiferromagnetic", "kind_of_order_is_decided_in_this_method": true, "net_moment_μB_per_formula_unit": 0.0, "site_moments_μB": {"Cu": [0.8, -0.8], "Ni2": [1.72, -1.72], "Ni1": [1.73, -1.73], "F2": [0.03, -0.03]}, "list_of_orders": [{"order": "the ground state's order (spins opposed in all of the Cu–Ni2 pairs at 3.98 Å, all of the Ni1–Ni2 pairs at 3.98 Å, all of the Cu–Ni1 pairs at 4.09 Å and none at 5.63 Å)", "energy_meV_per_magnetic_atom": -35}, {"order": "spins opposed in all of the Cu–Ni2 pairs at 3.98 Å, all of the Ni1–Ni2 pairs at 3.98 Å, none of the Cu–Ni1 pairs at 4.09 Å and none at 5.63 Å", "energy_meV_per_magnetic_atom": -26}, {"order": "spins opposed in all of the Cu–Ni2 pairs at 3.98 Å, none of the Ni1–Ni2 pairs at 3.98 Å, none of the Cu–Ni1 pairs at 4.09 Å and all at 5.63 Å", "energy_meV_per_magnetic_atom": -12.9}, {"order": "Cu opposed to Ni (spins opposed in all of the Cu–Ni2 pairs at 3.98 Å, none of the Ni1–Ni2 pairs at 3.98 Å, all of the Cu–Ni1 pairs at 4.09 Å and all at 5.63 Å)", "energy_meV_per_magnetic_atom": 0}]}, "ground_state": {"method": "r²SCAN+U", "program": "dft", "energy_above_hull_meV_per_atom": 8}, "notes_on_the_results": {"notes": ["By their coarse meshes of k-points, the list's energies can be several meV off.", "The crystal's relaxation began in space group Im-3m with 20 atoms in the primitive cell, and didn't keep that symmetry.", "Spins are opposed in all of the Cu–Ni2 pairs at 3.98 Å and in all of the Ni1–Ni2 pairs at 3.98 Å. The spins form alternating (111) layers, 2.3 Å apart. The pairs that F bridges at over 140° are Cu–F–Ni at 3.98 Å (180°) and 4.09 Å (180°), all opposed; and Ni–F–Ni at 3.98 Å (180°) and 4.09 Å (180°), all opposed.", "This is the lowest state found from 15 collinear starts. The list's distances and energies, per Cu or Ni atom, are from rougher runs with fewer k-points, on the structure relaxed from parallel spins. With the two compared states relaxed and with the full k-points, this state lies 35 meV per Cu or Ni atom below the state that parallel spins led to. Some spins of a parallel start turned over by themselves, so there is no relaxed parallel state to compare with. The list leaves out further states, from −10.9 up.", "The electrons with a U may settle in several states, and this is the lowest that a search found in this cell. The orbitals with a U have less symmetry than the starting structure, and the atoms were free to follow. A run that starts from free atoms' orbitals, with high parallel spins, ends instead in a metal. That lies 30 meV per atom above the lowest state that a search of the orbitals finds, with both on a starting guess that a learned potential had relaxed and DFT hadn't."]}}